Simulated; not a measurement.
{"property": "how strain changes a hop's barrier", "host": "orthorhombic Si2N2O", "formula": "Si2N2O", "defect": "an interstitial Ag", "symbol": "Ag_i", "method": "Plane-wave PAW DFT, in a supercell of 160 sites with one k-point away from Γ, Gaussian smearing of 0.01 eV and no symmetry, at 0 K and without vibrations, dispersion or spin–orbit coupling. The starts are the lowest form and the highest saddle of the lowest path for long-range travel that a search with elastic bands had found in r²SCAN, without strain and with an older build. r²SCAN relaxed the atoms to 0.005 eV/Å without strain, and to 0.01 at each strain of the series. The saddle, to twice those forces, came from a minimum-mode search that tested its curvature and order once but not its ends, and was mostly followed by relaxations across that mode and our own Newton steps along it. HSE06 and PBEsol each moved the atoms again, without strain. Each method has its own lattice and elastic constants, and its cutoff's middle is 570 eV in r²SCAN, 510 eV in HSE06 and 510 eV in PBEsol. Each relaxed cell was searched for lower electronic states, with an open shell's net spin held. A strained one starts from the unstrained structure and magnetic order, so another form may come lower under strain. Dipoles come from the stress less the perfect supercell's, averaged over the defect's own symmetry.", "known_error": "This kind missed its check against measurements. The main methods missed five measured migration volumes, all small, by 93% of their mean size on average. Only one was in a host with a gap, germanium, where r²SCAN has the right sign but over twice the size. No saddle's anisotropy was checked. A migration volume can depend on the supercell's size, mostly in oxides and Ge. In r²SCAN a larger supercell changed 13 of 77 migration volumes by over 10% and 0.5 Å³, with a median of 19% among those. Ten of them were among the 32 in oxides, and two among the five in Ge.", "definitions": "Strain and stress are positive in tension. The conventional cell's a lies along x and its b in the plane of x and y, and tensors are listed as xx, yy, zz, yz, xz and xy. The elastic dipole is minus the formation energy's slope in the strain, with the atoms' chemical potentials fixed. The relaxation volume is that energy's slope in the pressure, where 1 Å³ is 6.24 meV/GPa. It's the crystal's change of volume at a fixed number of sites. An atom's listed neighbours are only its nearest, and may leave out bonds that are over about a tenth longer. The barrier is the saddle's energy over the lowest form's, which needn't lie beside it, and leaves out the defect's formation. The migration dipole is the saddle's less the mean over the lowest form's orientations, and a positive migration volume means that pressure raises the barrier. Under biaxial strain the crystal is a film on the named plane with a free face, and under uniaxial stress a bar along the named direction with free sides, both by linear elasticity.", "notes": ["This charge needn't be the stable one at a given Fermi level.", "Without strain, one such path runs only along one line, or any equivalent one, and the search found none as low that spreads further.", "All the methods share a supercell and k-point that needn't have the host's symmetry. Where an unpaired electron has nearly equal orbitals to choose from, that can pick one or turn the dipole."], "host_crystal": {"space_group": "Cmc2_1", "a_b_c_Å": {"r²SCAN": [8.885, 5.501, 4.856], "HSE06": [8.887, 5.506, 4.857], "PBEsol": [8.92, 5.517, 4.864]}, "volume_per_atom_Å3": {"r²SCAN": 11.87, "HSE06": 11.88, "PBEsol": 11.97}, "bulk_modulus_GPa": {"r²SCAN": 134, "HSE06": 143, "PBEsol": 123}, "elastic_constants_in_r²SCAN_GPa": {"C11": 322, "C12": 78, "C13": 51, "C22": 245, "C23": 31, "C33": 338, "C44": 144, "C55": 64, "C66": 79}, "band_gap_eV": {"r²SCAN": 5.63, "HSE06": 6.59, "PBEsol": 4.95}, "gap_under_pressure_meV_per_GPa": {"r²SCAN": 66.4, "HSE06": 57.8, "PBEsol": 64.8}}, "lowest_form": {"charge": 0, "net_spin_μB": 1, "structure_in_r²SCAN": {"point_group_within_0.04_Å": "m", "in_words": "One Ag lies between the sites, with 2 O at 2.52 to 2.57 Å, 2 N at 2.62 Å, 2 Si at 2.89 to 2.90 Å, 1 O at 2.91 Å and 2 N at 2.97 Å. The largest moments, in μB, are 0.41 on Ag.", "nearest_atoms_Å": ["Ag 0.00 0.00 0.00", "O 0.00 2.48 -0.41", "O 0.00 -0.98 2.37", "N -2.01 -1.47 -0.82", "N 2.01 -1.47 -0.82", "Si -2.89 -0.19 -0.03", "Si 2.89 -0.19 -0.03", "O 0.00 -1.01 -2.72", "N 2.53 1.33 -0.79", "N -2.53 1.33 -0.79"]}, "Bader_charges_and_volumes_in_r²SCAN": "Ag +0.08 e and 20.9 Å³; the perfect host's N -2.41 e and 17.5 Å³; the perfect host's O -1.70 e and 17.9 Å³; the perfect host's Si +3.26 e and 3.0 Å³", "elastic_dipole_eV": {"r²SCAN": [9.5, 9.4, 8.7, -0.6, 0.0, 0.0], "HSE06": [9.2, 9.0, 8.5, -0.6, 0.0, 0.0], "PBEsol": [7.6, 7.0, 7.4, -0.5, 0.0, 0.0]}, "relaxation_volume_Å3": {"r²SCAN": 11.0, "HSE06": 9.9, "PBEsol": 9.5}}, "saddle": {"charge": 0, "net_spin_μB": 1, "structure_in_r²SCAN": {"point_group_within_0.04_Å": "m", "in_words": "One Ag lies between the sites, with 1 O at 2.33 Å, 4 N at 2.62 to 2.77 Å, 1 O at 2.63 Å and 2 Si at 2.69 to 2.70 Å. The host's other largest moves are O by 0.48 Å. The largest moments, in μB, are 0.36 on Ag and 0.10 on O.", "nearest_atoms_Å": ["Ag 0.00 0.00 0.00", "O 0.00 2.22 0.70", "N -2.00 -1.69 0.09", "N 2.00 -1.68 0.09", "O 0.01 -1.47 -2.18", "Si -1.54 -1.51 -1.60", "Si 1.55 -1.51 -1.60", "N -2.52 1.13 0.14", "N 2.52 1.13 0.13"]}, "Bader_charges_and_volumes_in_r²SCAN": "Ag +0.10 e and 21.2 Å³", "elastic_dipole_eV": {"r²SCAN": [10.9, 12.6, 6.0, 1.4, 0.0, 0.0], "HSE06": [10.3, 12.7, 6.4, 1.8, 0.0, 0.0], "PBEsol": [8.9, 10.4, 5.0, 1.0, 0.0, 0.0]}, "relaxation_volume_Å3": {"r²SCAN": 12.1, "HSE06": 11.2, "PBEsol": 10.8}}, "hop": {"largest_moves_between_its_ends": "Ag by (0.0, -1.2, 2.4) Å", "barrier_eV": {"r²SCAN": 0.47, "HSE06": 0.47, "PBEsol": 0.41}, "migration_dipole_eV": {"r²SCAN": [1.4, 3.2, -2.7, 1.4, 0.0, 0.0], "HSE06": [1.2, 3.7, -2.0, 1.8, 0.0, 0.0], "PBEsol": [1.3, 3.5, -2.4, 1.0, 0.0, 0.0]}, "migration_volume_Å3": {"r²SCAN": 1.1, "HSE06": 1.3, "PBEsol": 1.3}, "slopes_of_the_barrier": {"meV_per_%_of_biaxial_strain": {"(0 0 1)": {"r²SCAN": -53, "HSE06": -55, "PBEsol": -54}}, "meV_per_%_of_strain_under_uniaxial_stress": {"[1 0 0]": {"r²SCAN": -7, "HSE06": -2, "PBEsol": -6}}}, "classical_rates_with_an_assumed_prefactor_of_1e13_per_s": {"at_400_°C": {"log10_of_hops_per_s": {"r²SCAN": 9.5, "HSE06": 9.5, "PBEsol": 9.9}, "factor_at_1_GPa_of_pressure": {"r²SCAN": 0.89, "HSE06": 0.87, "PBEsol": 0.87}, "range_of_the_methods_in_decades": 0.4}}}, "agreement_of_the_methods": "Each of the defect's volumes and slopes has 3 methods. Of the 4 that aren't close to zero, they agree on every sign, and their range is a median 13% of the largest size.", "series_in_r²SCAN": {"hydrostatic_pressure": {"volume_change_%": [-1.5, 0.0, 1.5], "pressure_GPa": [1.95, 0.0, -2.08], "lowest_form": {"change_in_formation_energy_meV": [144, 0, -132], "mean_distance_from_Ag_to_its_2_nearest_O_Å": [2.518, 2.543, 2.568]}, "saddle": {"change_in_formation_energy_meV": [154, 0, -148], "mean_distance_from_Ag_to_its_1_nearest_O_Å": [2.301, 2.33, 2.352]}, "barrier_eV": [0.484, 0.474, 0.458]}, "biaxial_strain_on_(0 0 1)": {"strain_%": [-2.0, -1.0, 0.0, 1.0, 2.0], "stress_GPa": [-6.44, -3.37, 0.0, 3.68, 7.53], "volume_change_per_unit_strain": 1.76, "lowest_form": {"change_in_formation_energy_meV": [365, 176, 0, -160, -305], "mean_distance_from_Ag_to_its_2_nearest_O_Å": [2.489, 2.517, 2.543, 2.566, 2.589]}, "saddle": {"change_in_formation_energy_meV": [480, 232, 0, -209, -394], "mean_distance_from_Ag_to_its_1_nearest_O_Å": [2.273, 2.311, 2.33, 2.35, 2.372]}, "barrier_eV": [0.59, 0.53, 0.474, 0.425, 0.384]}, "uniaxial_stress_along_[1 0 0]": {"strain_%": [-1.0, 0.0, 1.0], "stress_GPa": [-2.91, 0.0, 2.94], "volume_change_per_unit_strain": 0.57, "lowest_form": {"change_in_formation_energy_meV": [55, 0, -57], "mean_distance_from_Ag_to_its_2_nearest_O_Å": [2.54, 2.543, 2.545]}, "saddle": {"change_in_formation_energy_meV": [65, 0, -62], "mean_distance_from_Ag_to_its_1_nearest_O_Å": [2.332, 2.33, 2.328]}, "barrier_eV": [0.484, 0.474, 0.469]}}, "run_times": ["r²SCAN relaxation and search for lower states of the perfect supercell, in the DFT code (160 atoms): 101 s on 8 vCPUs (AMD EPYC).", "r²SCAN relaxation and search for lower states, in the DFT code (161 atoms): 253 s on 8 vCPUs (AMD EPYC 9755).", "r²SCAN relaxations and searches for lower states under strain of the perfect supercell, in the DFT code, 3 runs (160 atoms): 156 to 574 s each on 8 vCPUs (AMD EPYC).", "r²SCAN relaxations and searches for lower states under strain, in the DFT code (161 atoms): 1,736 s on 8 vCPUs (AMD EPYC 9755).", "r²SCAN saddle search and search for lower states, in the DFT code (161 atoms): 1,462 s on 8 vCPUs (AMD EPYC 9755).", "r²SCAN saddle searches and searches for lower states under strain, in the DFT code (161 atoms): 2,580 s on 8 vCPUs (AMD EPYC 9755).", "HSE06 relaxation and search for lower states of the perfect supercell, in the DFT code (160 atoms): 24 s on one H200.", "HSE06 relaxation and search for lower states, in the DFT code (161 atoms): 31 s on one H100.", "HSE06 saddle search and search for lower states, in the DFT code (161 atoms): 41 s on one H100.", "PBEsol relaxation and search for lower states of the perfect supercell, in the DFT code (160 atoms): 53 s on 8 vCPUs (AMD EPYC).", "PBEsol relaxation and search for lower states, in the DFT code (161 atoms): 173 s on 8 vCPUs (AMD EPYC 9755).", "PBEsol saddle search and search for lower states, in the DFT code (161 atoms): 139 s on 8 vCPUs (AMD EPYC 9755)."]}